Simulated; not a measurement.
{"material": "amorphous Ge₂₃Te₆₆Se₁₁", "family": "selector and phase-change alloys", "design": {"base": "Te", "second": "Se", "second_percent": 11, "third": "Ge", "third_percent": 23, "fourth": null, "fourth_percent": 0}, "nominal_atomic_percent": {"Ge": 23.0, "Se": 11.0, "Te": 66.0}, "method": "A learned potential (a NEP) cooled 6 melts of about 100 atoms (starting temperature 1200 K) at 0.7 K/ps, under 0.3 GPa, and another, PET-MAD, annealed them. r²SCAN+rVV10 then relaxed each glass's atoms and volume at 0 K. The melts were cooled under a load, which was chosen to bring six trial glasses near their measured densities. So fast a quench leaves more disorder than a real glass has, and the composition may really crystallise or unmix. VASP then calculated the cells in r²SCAN+rVV10 at one k-point, without spin. A cell counts as relaxed if no force is over 0.15 eV/Å. A learned potential proposes how the ions follow a strain or a field, and directions in which it slides are pinned. That can leave one cell's modulus a fifth too high. The moduli are Voigt's averages, an upper bound. Neighbours are counted within 0.4 Å of the sum of their covalent radii but not across four-membered rings, and their means are over the atoms. The mean bond length averages each kind of bond's median. The formation energy is from the elements' crystals and molecules, whose runs had their own cutoff and k-meshes, with no correction. The electrons' responses are plain r²SCAN's. The spectrum is of independent electrons on a finer mesh, with the empty bands raised by HSE06's shift. Tauc's line is fitted where α is 100,000 to 400,000 per cm. The index is at 1550 nm, from that spectrum alone. The index leaves out the defects' absorption, below the Tauc gap or under 0.25 eV in r²SCAN. A nearly gapless cell's index can be a fifth from the others'.", "check_against_measurements": {"summary": "Against measurements on chalcogenide films and glasses, this method's mean error, and its root-mean-square error in a change, were: density 3% low and 4% (32 cases, and 1 with no value); Young's modulus 14% low and 20% (32 cases); index 7% high and 11% (18 cases); dielectric constant κ 4% high and 24% (8 cases, and 2 with no value); Tauc gap 22% low and 29% (27 cases). Over amorphous materials of all sorts, they were 1% high and 2% for 50 bond lengths, and 1% high and 13% for 53 coordination numbers. Between like materials the Tauc gap did no better than predicting no change. There were too few cases to judge dielectric constant κ. No formation energy or thermal conductivity was compared.", "properties": {"density": {"bar": "met", "least_change_taken_as_resolved": "10%"}, "Young's modulus": {"bar": "missed, with an error in a change of 20%, against a bar of 13% and 44% for predicting no change", "least_change_taken_as_resolved": "22%"}, "refractive index": {"bar": "missed, with an error in a change of 11%, against a bar of 3.5% and 22% for predicting no change", "least_change_taken_as_resolved": "13%"}, "mean bond length": {"bar": "missed, with an error in a change of 2.7% among films, against a bar of 2% and 22% for predicting no change", "least_change_taken_as_resolved": "4%"}, "mean coordination number": {"bar": "missed, with an error in a change of 13% (15% among films), against a bar of 10% and 69% for predicting no change", "least_change_taken_as_resolved": "17%"}}, "failed": {"Tauc gap, between like materials": "an error in a change of 29%, against a bar of 9% and 24% for predicting no change"}}, "remarks": ["Tauc's line is fitted to the cells' mean r²SCAN spectrum of independent electrons, raised by that much, where α is 100,000 to 400,000 cm⁻¹."], "caution": "Some of these results are doubtful; see the notes after them.", "density_g_per_cm3": {"mean": 5.256, "standard_error": 0.032, "cells": 6}, "youngs_modulus_gpa": {"mean": 19.062, "standard_error": 0.763, "cells": 6}, "refractive_index": {"mean": 4.175, "standard_error": 0.093, "cells": 4}, "static_dielectric_constant": {"mean": 26.152, "standard_error": 2.889, "cells": 2}, "tauc_gap_ev": {"mean": 0.64, "standard_error": 0.065, "cells": 4}, "mean_coordination": {"mean": 2.523, "standard_error": 0.003, "cells": 6}, "mean_bond_length_angstrom": {"mean": 2.644, "standard_error": 0.002, "cells": 6}, "formation_energy_ev_per_atom": {"mean": 0.03, "standard_error": 0.002, "cells": 6}, "reuss_lower_bound_on_youngs_modulus_gpa": 17.571, "neighbours": {"Ge": {"Ge": {"number": 0.275, "median_distance_angstrom": 2.513}, "Se": {"number": 0.928, "median_distance_angstrom": 2.393}, "Te": {"number": 2.674, "median_distance_angstrom": 2.628}}, "Se": {"Ge": {"number": 1.939, "median_distance_angstrom": 2.393}, "Te": {"number": 0.076, "median_distance_angstrom": 2.635}}, "Te": {"Ge": {"number": 0.932, "median_distance_angstrom": 2.628}, "Te": {"number": 1.192, "median_distance_angstrom": 2.815}}}, "spectrum": {"note": "Near and below the gap it includes the defect states that so fast a quench leaves.", "photon_energy_ev": [0.1, 0.6, 1.1, 1.6, 2.1, 2.6, 3.1, 3.6], "epsilon_2": [0.0, 2.688, 5.69, 10.749, 13.703, 14.255, 12.693, 10.537]}, "notes_on_the_results": {"remarks": ["Cell 1 gave no response to a field. Its gap in r²SCAN is under 0.25 eV, which is too narrow for a finite field.", "Cell 3 gave no response to a field. The electrons didn't reach self-consistency.", "Cell 2's response to a field is kept, but is doubtful. Its gap in r²SCAN is under 0.25 eV on the spectrum's finer mesh, and defect levels often inflate such a cell's ε∞, which here is 15.4.", "Where a cell's gap on that mesh is over 0.25 eV, ε∞ is 15.3.", "HSE06's highest filled and lowest empty levels at Γ, which may be a defect's, lie 0.40, 0.56, 0.89, 0.83 eV apart in the cells. It puts the six levels on each side of the gap 0.34 eV further apart, on average, than r²SCAN does.", "The cells' own indices are 4.336, 4.161, 3.916, 4.306, and those cells' mean density is 5.257 g/cm³.", "These cells' mean spectrum absorbs at the index's wavelength (α is about 30,000 cm⁻¹), so that figure is the real part."]}, "run_times": ["melt and quench on a learned NEP in LAMMPS, and an anneal on PET-MAD-S 1.6, 6 runs (100 atoms): 944 to 1,120 s each on 4 vCPUs (AMD EPYC).", "r²SCAN+rVV10 relaxation in VASP, 6 runs (100 atoms): 787 to 1,948 s each on 16 vCPUs (AMD EPYC, Intel Xeon).", "r²SCAN response to a field in VASP, with no result, 2 runs: 118 to 10,200 s each on 16 vCPUs (AMD EPYC, Intel Xeon).", "r²SCAN+rVV10 elastic constants in VASP, 6 runs (100 atoms): 892 to 1,640 s each on 16 vCPUs (AMD EPYC).", "HSE06 levels in VASP, 4 runs (100 atoms): 229 to 335 s each on 16 vCPUs (AMD EPYC, Intel Xeon).", "r²SCAN optical spectrum in VASP, 4 runs (100 atoms): 431 to 836 s each on 16 vCPUs (AMD EPYC, Intel Xeon).", "r²SCAN response to a field in VASP, 2 runs (100 atoms): 2,555 to 3,770 s each on 16 vCPUs (AMD EPYC).", "r²SCAN+rVV10 force constants in VASP, 2 runs (100 atoms): 914 to 1,105 s each on 16 vCPUs (AMD EPYC)."]}